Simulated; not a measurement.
{"formula": "TeO2", "space_group": "Pbca", "property": "electronic permittivity and Born charges", "method": {"name": "HSE06 perturbation theory, with the ions held, on the structure from r²SCAN+rVV10", "program": "dft", "known_error": "In our tests of HSE06 on 19 crystals without moments, the electronic permittivity was typically 2% from the measured one, and at worst 35% too low."}, "notes": ["Those differ slightly, which adds to the error of any difference between the runs, and can by itself fail a check.", "The indices and the reflectance, at normal incidence, hold well below the gap and above the vibrations, and the polarisability is by Clausius and Mossotti's relation. A single permittivity is a mean over directions, and the single index and the reflectance follow from the mean electronic permittivity. The principal indices are listed lowest first, and the birefringence is their spread.", "Tensors have x along a and y in the plane of a and b, and a Born tensor is that of the atom at its site's listed position, with a row for each direction of the field. An element's sites are numbered in the structure's order.", "The structure's stability wasn't tested in HSE06.", "The values leave out spin–orbit coupling.", "The remaining notes are on the crystal's structure and ground state.", "A crystal with this formula and space group has been made, but this one began from another, predicted structure, and needn't have the same arrangement of atoms.", "The gap in r²SCAN+rVV10 is typically 20 to 30% too narrow, by our tests."], "caution": "Some of these results are doubtful; see the notes after them.", "values": {"electronic_permittivity": 4.3, "refractive_index": 2.07, "principal_refractive_indices": [1.877, 2.078, 2.251], "birefringence": 0.375, "reflectance_below_the_gap": 0.122, "electronic_polarisability_Å3_per_formula_unit": 5.73, "electronic_permittivity_tensor": [[5.07, 0, 0], [0, 4.32, 0], [0, 0, 3.52]], "born_charges_e": [{"site": "Te", "mean": 4.26, "tensor": [[5.63, 0.03, 0.32], [0.3, 4.09, -0.05], [0.25, -0.02, 3.07]]}, {"site": "O1", "mean": -2.14, "tensor": [[-2.85, -0.34, 1.25], [-0.5, -2.01, -0.48], [0.24, -0.46, -1.55]]}, {"site": "O2", "mean": -2.13, "tensor": [[-2.77, 0.14, 1.42], [0.24, -2.08, 0.69], [0.38, 0.59, -1.52]]}]}, "measured": ["Measured on TeO2 (alpha, tetragonal paratellurite, P41212): electronic permittivity 5.38 (single crystal, along c, 300 K, FT-IR reflectance).", "Measured: refractive index 2.18 (tellurite, orthorhombic, at 671 nm).", "Measured: size of the birefringence 0.35 (tellurite, single crystal, at 671 nm)."], "structure": {"cell": {"a": 5.21, "b": 13.784, "c": 5.105}, "sites": [["Te", "8c", 0.1869, 0.1276, 0.0755], ["O", "8c", 0.0171, 0.2076, 0.3325], ["O", "8c", 0.1375, 0.5476, 0.3272]], "relaxed_in": "r²SCAN+rVV10", "starting_structure": "a calculated one from the Alexandria database"}, "ground_state": {"method": "r²SCAN+rVV10", "program": "dft", "energy_above_hull_meV_per_atom": 9, "magnetic_order": "none"}, "notes_on_the_results": {"notes": ["The field's k-mesh was a little too coarse. So HSE06's response is corrected by two thirds of the change that r²SCAN shows from that mesh to a converged one, since HSE06's electronic permittivity changed by about that share in our tests. Uncorrected, the mean electronic permittivity is 4.24.", "The remaining notes are on the crystal's structure and ground state.", "The crystal lies 9 meV per atom above another structure of this formula, a measured one (COD 1530871) in space group P4_32_12, whose strongest bonds, judged by their lengths, form a three-dimensional network."]}, "run_times": {"this_property": ["HSE06 single point (24 atoms, 8 k-points): 16 s on 16 vCPUs (AMD EPYC).", "HSE06 DFPT permittivity and Born charges with their ground state (24 atoms, 8 k-points): 11 min on 16 vCPUs (AMD EPYC).", "r²SCAN DFPT permittivity and Born charges with their ground state (24 atoms, 8 k-points): 80 s on 16 vCPUs (AMD EPYC).", "r²SCAN DFPT permittivity and Born charges with their ground state (24 atoms, 32 k-points, further k-points of its own for the field's response): 25 s on 16 vCPUs (AMD EPYC).", "Together these used 3.6 vCPU-hours."]}}